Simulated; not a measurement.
{"formula": "ZrGeO4", "space_group": "I4_1/a", "property": "thermal expansion", "method": {"name": "the quasi-harmonic approximation to first order (Grüneisen's relation), by finite displacements in r²SCAN", "program": "The DFT code for the forces and stresses, with our own scripts for the phonons and their sums", "known_error": "In our test of r²SCAN on 31 insulators without moments, mostly simple and all bonded in three dimensions, the mean coefficient near 300 K was typically 9% from the measured one, and nine in ten were within 20%, while the seven whose axes were compared, all uniaxial, were typically 1 × 10⁻⁶/K off along an axis and 4 at worst, which a crystal that expands more may exceed."}, "notes": ["The phonons are frozen waves at one special wavevector, in a supercell of 24 atoms, with the crystal pulled and pushed by up to 0.8%.", "The modes and the stiffness are kept as at 0 K, so above 300 K a real crystal's coefficient usually rises further than these do.", "The full quasi-harmonic approximation, which lets the crystal soften as it swells and here, as a simplification, takes each frequency as a straight line in the strain, tends to overshoot in insulators.", "In our test, a finer set of wavevectors typically moved the Grüneisen parameter of a group of modes by under 0.1, but by up to 0.4, and its mean frequency by up to 6%.", "The listed modes are at the volume of 0 K, and their Grüneisen parameters are for pressure from all sides. A single mode's is less sure than a group's, above all at a low frequency.", "Left out are defects, melting and other changes of phase, and any anharmonicity beyond the modes' shift with strain.", "A mean coefficient is over the directions, and at one temperature unless a range is named. The bulk moduli are Reuss's bound. Those at 0 and 300 K are the static lattice's at those temperatures' volumes, so they have only the softening that comes from swelling. The modes are grouped by frequency, and their Grüneisen parameters are weighted by heat capacity. Those, the thermal pressures and any compliances are at the volume of 0 K with zero-point motion, and the mean coefficient is the thermal pressure over three times the modulus there.", "Wavevectors q are in the reciprocal axes of the conventional cell.", "The remaining notes are on the crystal's structure and ground state.", "The gap in r²SCAN is typically 20 to 30% too narrow, by our tests."], "structure": {"origin_choice": 2, "cell": {"a": 4.872, "c": 10.595}, "sites": [["Zr", "4a", 0, 0.25, 0.125], ["Ge", "4b", 0, 0.25, 0.625], ["O", "16f", 0.172, 0.0166, 0.2935]], "relaxed_in": "r²SCAN", "starting_structure": "a measured one from the Crystallography Open Database"}, "values": {"mean_linear_expansion_at_300_K_1e-6_per_K": 4.8, "expansion_by_axis_at_300_K_1e-6_per_K": {"a": 3.5, "b": 3.5, "c": 7.6}, "thermal_pressure_by_axis_at_300_K_MPa_per_K": {"a": 3.1, "b": 3.1, "c": 3.3}, "compliances_at_0_K_per_TPa": {"S11 + S12": 2.13, "S13": -0.94, "S33": 4.06}, "mean_linear_expansion_by_temperature_1e-6_per_K": {"100 K": 1.4, "200 K": 3.5, "300 K": 4.8, "400 K": 5.6, "500 K": 6.0, "700 K": 6.4, "1000 K": 6.7, "1300 K": 6.8}, "mean_linear_expansion_from_300_to_1000_K_1e-6_per_K": 6.2, "fully_quasi_harmonic_expansion_at_300_K_1e-6_per_K": 4.9, "mean_gruneisen_parameter_at_300_K": 1.13, "mean_frequency_by_third_of_the_modes_cm-1": {"lowest": 193, "middle": 374, "highest": 669}, "gruneisen_parameter_by_third_of_the_modes": {"lowest": 0.8, "middle": 1.4, "highest": 1.2}, "part_of_mean_expansion_by_third_of_the_modes_1e-6_per_K": {"lowest": 1.5, "middle": 2.2, "highest": 1.1}, "thermal_pressure_at_300_K_MPa_per_K": 3.2, "zero_point_swelling_percent_of_volume": 0.65, "volume_at_300_K_Å3_per_atom": 10.57, "density_at_300_K_g_per_cm3": 5.96, "static_bulk_modulus_GPa": 225, "bulk_modulus_at_0_K_GPa": 219, "bulk_modulus_at_300_K_GPa": 217, "heat_capacity_at_constant_pressure_at_300_K_J_per_K_mol_atoms": 18.0, "specific_heat_at_300_K_J_per_g_K": 0.474, "calculated_wavevectors": [{"at": "q = (1/2, 1/2, 0)", "modes_as_cm-1_and_gruneisen_parameter": [[135, 1.2], [135, 1.2], [146, 1.1], [146, 1.1], [178, 0.81], [178, 0.81], [187, 0.88], [187, 0.88], [241, 0.5], [241, 0.5], [272, 0.45], [272, 0.45], [285, 1.17], [285, 1.17], [300, 1.39], [300, 1.39], [363, 1.42], [363, 1.42], [382, 1.2], [382, 1.2], [428, 1.9], [428, 1.9], [488, 1.6], [488, 1.6], [518, 1.13], [518, 1.13], [538, 1.15], [538, 1.15], [677, 1.4], [677, 1.4], [709, 1.35], [709, 1.35], [781, 1.17], [781, 1.17], [789, 1.19], [789, 1.19]]}]}, "measured": ["The measured bulk modulus is 238 GPa, by x-ray diffraction under pressure, on a powder (Panchal et al., Journal of Physics: Condensed Matter, 2006).", "Measured: bulk modulus 238 GPa.", "Measured: volume 10.41 Å³/atom (diffraction)."], "ground_state": {"method": "r²SCAN", "program": "dft", "energy_above_hull_meV_per_atom": 0, "magnetic_order": "none"}, "notes_on_the_results": {"notes": ["The wavevectors were chosen by the learned potentials PET-OMAD and PET-MAD, which give 5.5 and 4.8 × 10⁻⁶/K for the mean coefficient, on structures that the potentials relaxed and DFT didn't. To judge by them, this set may miss the mean coefficient by 0.1 × 10⁻⁶/K, and an axis by 0.6.", "No mode at these wavevectors has a negative Grüneisen parameter.", "In DFT the crystal has no imaginary mode at the wavevectors that were calculated for these numbers, near the volume that zero-point motion gives it. It is stable throughout the zone in the learned potentials PET-OMAD, PET-MAD and PET-OMat, on structures that the potentials relaxed and DFT didn't.", "A separate calculation of its harmonic spectrum, by frozen waves, found no imaginary mode at its own wavevectors."]}, "run_times": {"this_property": ["The learned potential PET-OMAD, relaxation, and quasi-harmonic phonons in supercells (12-atom unit cell): 97 s on 4 vCPUs (Intel Xeon).", "The learned potential PET-MAD, relaxation, and quasi-harmonic phonons in supercells (12-atom unit cell): 2.1 min on 4 vCPUs (Intel Xeon).", "The learned potential PET-OMat, relaxation, and quasi-harmonic phonons in supercells (12-atom unit cell): 1.7 min on 4 vCPUs (Intel Xeon).", "r²SCAN single point, 52 runs: from 7 s (12 atoms, 200 k-points) to 33 s (24 atoms, 48 k-points) on 4 vCPUs, summing to 19 min.", "Together these used 97 vCPU-minutes."]}}